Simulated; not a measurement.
{"property": "binding energies and charge levels of a defect pair", "host": "rock-salt MgO", "formula": "MgO", "space_group": "Fm-3m", "defect": "Al on a site of Mg next to Sc on a site of Mg", "symbol": "Al_Mg–Sc_Mg", "method": "The defects' values and the gaps are calculated by DFT, and not measured. The main ones are the hybrid HSE06's, with PBE0's and r²SCAN's beside them where those were obtained. The program is the DFT code, a plane-wave PAW code, at 420 eV, with one mean-value k-point in each supercell. In every functional the cell is held at r²SCAN's lattice, and the host's sites and the distances between them are r²SCAN's. At each charge r²SCAN relaxed many starts in the small cell (sites, bonds made or broken, spins and random moves), and the best of those in the main cell. HSE06 then relaxed the best few at the charges that might be stable, with further starts where a carrier might settle on one atom. PBE0, whose gap is wider, relaxed HSE06's lowest states again. Charged cells have Kumagai and Oba's correction (Phys. Rev. B 89, 195205), by our own code, with the static permittivity. Band edges are the perfect crystal's in the same functional, a hybrid's from a coarse mesh plus r²SCAN's change to a fine one, and they aren't shifted to the measured gap. As a check of the size, r²SCAN's lowest structures were relaxed again in the large cell. There is no spin–orbit coupling, dispersion term or vibrational energy. Each run's spin is collinear and fixed. Open shells with no net spin were tried only on dangling bonds in a covalent crystal, or where some moments had turned over by themselves. Holes on separate anions were mostly tried only with parallel spins, so their net spin is undecided.", "known_error": "Against 60 measured levels of pairs, most of them in Si and none a deep one in an oxide, this method's HSE06 missed by 0.09 eV on average and by at most 0.42, so close levels or spins may be in the wrong order, and 14 of the 60 came out metastable or at or beyond a band's edge. Against 18 measured binding energies HSE06 missed by 0.21 eV on average and by at most 0.74, nearly always binding too strongly. Other functionals' values weren't checked against measurements. Levels in wide-gap oxides and nitrides are probably less sure, since they move with the share of exact exchange. The large cell moved about 95% of r²SCAN's levels and bindings by 0.09 eV or less, though it tends to move a layered host's further. Searching 61 defects again, with three times the random moves, found a lower state in HSE06 for 5 of them, by 0.2 to 0.5 eV, and at 7 of 183 stable charges.", "definitions": "The two parts are nearest neighbours of their kinds of site, and an interstitial lies beside its partner or on an atom beside it. A binding energy is the separate parts' energy less the pair's, so it's positive where they attract. At a fixed charge the parts share it in the cheapest way that their counted states allow, which may leave a hole (h⁺) or an electron (e⁻) to the crystal. At a given Fermi level each has its own stable charge, and electrons come and go at that level. A neutral defect is the lowest of its neutral state and its charged ones with their carriers given to the crystal, at the band's edge or self-trapped. Each charge has the lowest sites, shape and spin that were found for it, so a level may join states on unlike sites. Levels are thermodynamic. Stable charges, structures and unlabelled values are HSE06's. A level at or just beyond an edge is of a localised state, and may lie inside the real gap, above all where HSE06's is too narrow. Another functional's values are for the same charges, from its own valence band, and may lie outside its own gap. They're left out where no such state was obtained in it, or its lowest isn't counted. A state isn't counted if a carrier has over 30% of its weight spread on the far half of the atoms, so shallow, hydrogen-like levels are missing, and such a donor or acceptor shows as charged across the gap. Nor is one in which the host breaks down at an extreme charge, by joining its anions with more holes than the parts bring or by further atoms leaving their sites, though most that have a milder charge's shape do count, as do most pairs with v_O at +2. Such states weren't searched in full. A state's energy is its cell's less the perfect cell's, with its electrons exchanged at the valence band's top and no reservoir for its atoms. Its nearest atoms are in Å from its middle. An atom's moment is the spin in its share of the cell, which can be a neighbour's dangling bond's. A small v is a vacancy.", "notes_with_values_in_HSE06_unless_they_name_another_method": [], "band_gap_eV": {"HSE06": 6.54, "PBE0": 7.28, "r2SCAN": 5.68}, "binding_energies": {"at_fixed_charge": [{"reaction": "Al_Mg(+1) + Sc_Mg(+1) → Al_Mg–Sc_Mg(+2)", "binding_eV": {"HSE06": -0.45, "PBE0": -0.45, "r2SCAN": -0.46, "r2SCAN_in_the_large_cell": -0.45}}, {"reaction": "Al_Mg(+1) + Sc_Mg(0) → Al_Mg–Sc_Mg(+1)", "binding_eV": {"HSE06": 0.05, "PBE0": 0.05, "r2SCAN": 0.08, "r2SCAN_in_the_large_cell": 0.08}}], "by_fermi_level_in_HSE06": [{"fermi_level": "the valence band's top", "reaction": "Al_Mg(+1) + Sc_Mg(+1) → Al_Mg–Sc_Mg(+2)", "binding_eV": {"HSE06": -0.45}}, {"fermi_level": "mid-gap", "reaction": "Al_Mg(+1) + Sc_Mg(+1) → Al_Mg–Sc_Mg(+2)", "binding_eV": {"HSE06": -0.45}}, {"fermi_level": "the conduction band's bottom", "reaction": "Al_Mg(+1) + Sc_Mg(0) → Al_Mg–Sc_Mg(+1)", "binding_eV": {"HSE06": 0.05}}], "between_neutral_defects_in_HSE06": {"binding_eV": {"HSE06": 0.05}, "with_their_carriers_in_the_crystal": ["Al_Mg–Sc_Mg(+1)", "Al_Mg(+1)"]}, "further_apart_in_r2SCAN": {"charge": 2, "about": "Some pairings beyond nearest neighbours, on the nearest pair's kinds of site, each relaxed once at its spin, with no search. A negative energy means that it's bound more strongly.", "pairings": [{"sites_apart_Å": 4.21, "energy_above_the_nearest_pair_eV": {"r2SCAN": -0.09}}]}}, "stable_charges_in_HSE06": [2, 1], "charge_transition_levels": [{"transition": "(+2/+1)", "above_valence_band_eV": {"HSE06": 5.77, "PBE0": 6.15, "r2SCAN": 5.02, "r2SCAN_in_the_large_cell": 5.03}, "below_conduction_band_in_HSE06_eV": 0.77}], "levels_at_or_just_beyond_an_edge_in_HSE06": [{"transition": "(+1/0)", "above_valence_band_eV": {"HSE06": 6.78, "r2SCAN": 6.01}, "below_conduction_band_in_HSE06_eV": -0.24}], "parts_alone": {"Al_Mg": {"stable_charges_in_HSE06": [1], "charge_transition_levels": []}, "Sc_Mg": {"stable_charges_in_HSE06": [1, 0], "charge_transition_levels": [{"transition": "(+1/0)", "above_valence_band_eV": {"HSE06": 6.27, "PBE0": 6.65, "r2SCAN": 5.56, "r2SCAN_in_the_large_cell": 5.56}, "below_conduction_band_in_HSE06_eV": 0.27}]}}, "states": [{"method": "HSE06", "charge": 2, "stable_for_fermi_levels_eV": [0.0, 5.77], "net_spin_μB": 0, "structure": "One Al lies on a 6-fold site of Mg, with 6 O at 1.93 to 2.01 Å. One Sc lies on a 6-fold site of Mg, with 6 O at 2.07 to 2.12 Å. Those two atoms are 3.04 Å apart.", "energy_eV": {"HSE06": 1165.977}, "of_which_Kumagai_Oba_correction_eV": 0.834, "nearest_atoms": ["Al 0.00 1.07 1.07", "Sc 0.00 -1.07 -1.07", "O 0.00 1.04 3.00", "O 0.00 3.01 1.04", "O -1.96 1.04 1.03", "O 1.96 1.04 1.03", "O 0.00 -0.93 1.04", "O 0.00 1.04 -0.93", "O 0.00 -3.15 -1.05", "O 0.00 -1.05 -3.15", "O -2.09 -1.06 -1.06", "O 2.09 -1.06 -1.06", "Mg 0.00 3.15 3.15"]}, {"method": "HSE06", "charge": 1, "stable_for_fermi_levels_eV": [5.77, 6.54], "net_spin_μB": 1, "structure": "One Al lies on a 6-fold site of Mg, with 6 O at 1.94 to 1.99 Å. One Sc lies on a 6-fold site of Mg, with 6 O at 2.13 to 2.21 Å. Those two atoms are 3.02 Å apart. Its largest moments, in μB, are 0.71 on Sc.", "energy_eV": {"HSE06": 1171.746}, "of_which_Kumagai_Oba_correction_eV": 0.237, "nearest_atoms": ["Al -1.07 0.00 1.07", "Sc 1.07 0.00 -1.07", "O -1.12 0.00 -0.87", "O 0.87 0.00 1.12", "O -3.03 0.00 1.06", "O -1.06 0.00 3.03", "O -1.05 -1.98 1.04", "O -1.05 1.99 1.04", "O 1.07 -2.13 -1.06", "O 1.07 2.13 -1.06", "O 3.27 0.00 -1.11", "O 1.11 0.00 -3.27"]}, {"method": "HSE06", "charge": 0, "stable_for_fermi_levels_eV": null, "net_spin_μB": 0, "structure": "One Al lies on a 6-fold site of Mg, with 4 O at 1.92 to 2.16 Å. One Sc lies 0.31 Å from a 6-fold site of Mg, with 6 O at 2.11 to 2.36 Å. Those two atoms are 2.77 Å apart.", "energy_eV": {"HSE06": 1178.526}, "of_which_Kumagai_Oba_correction_eV": 0}, {"method": "HSE06", "charge": -1, "stable_for_fermi_levels_eV": null, "net_spin_μB": 1, "structure": "One Al lies on a 6-fold site of Mg, with 4 O at 1.96 to 2.45 Å. One Sc lies 0.33 Å from a 6-fold site of Mg, with 6 O at 2.14 to 2.41 Å and 1 Al at 2.73 Å. Those two atoms are 2.73 Å apart. Its largest moments, in μB, are 0.64 on Sc.", "energy_eV": {"HSE06": 1185.355}, "of_which_Kumagai_Oba_correction_eV": 0.116}], "search": {"charges_tried": [-2, -1, 0, 1, 2], "r2SCAN_relaxations_in_the_small_cell": 224, "r2SCAN_relaxations_in_the_main_cell": 16, "HSE06_relaxations": 6}, "host_crystal": {"lattice": "relaxed in r²SCAN", "primitive_cell_Å": ["2.1022 -2.1022 0.0000", "-2.1022 0.0000 -2.1022", "2.1022 2.1022 0.0000"], "atoms_Å": ["Mg 0.0000 0.0000 0.0000", "O 2.1022 0.0000 0.0000"], "static_permittivity_in_r2SCAN_xx_yy_zz": [9.8, 9.8, 9.8], "supercells": {"small": {"atoms": 78, "nearest_image_Å": 9.9}, "main": {"atoms": 160, "nearest_image_Å": 12.6, "matrix": [[1, 4, 5], [-1, -2, 3], [3, -2, -1]], "k_point": [0.23, -0.23, -0.25]}, "large": {"atoms": 350, "nearest_image_Å": 16}}}, "run_times": ["search of many r²SCAN relaxations, four at a time, in the small cell, 9 runs (78 atoms): 472 to 1,111 s each on 16 vCPUs (AMD EPYC).", "r²SCAN relaxation, in the main cell, 18 runs: 43 to 257 s each on 8 vCPUs (AMD EPYC).", "HSE06 band edges, in the primitive cell (2 atoms): 10 s on 32 vCPUs (AMD EPYC).", "r²SCAN band edges, in the primitive cell, 2 runs (2 atoms): 6 to 21 s each on 32 vCPUs (AMD EPYC).", "HSE06 relaxation, in the main cell, 7 runs: 5 to 12 s each on one H100.", "r²SCAN relaxation, in the large cell, 3 runs: 6 to 9 s each on one H100.", "PBE0 relaxation, in the main cell, 3 runs: 5 to 15 s each on one H100.", "PBE0 band edges, in the primitive cell (2 atoms): 7 s on 32 vCPUs (AMD EPYC)."]}